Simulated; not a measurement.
{"formula": "AgSn2", "space_group": "I4/mmm", "property": "Mössbauer parameters", "of": {"nucleus": "119Sn"}, "method": {"name": "r²SCAN", "program": "dft", "known_error": "In our tests its isomer shifts missed 27 measured ones by 0.12 mm/s on average, and its splittings were typically a quarter off, and too large for tin(II)."}, "notes": ["The parameters are for atoms at rest. Velocities are for the γ ray of 23.87 keV. The splitting has the sign of eQVzz, for the excited level's tabulated quadrupole moment Q of −132 mb (Stone, IAEA, INDC(NDS)-0833, 2021).", "The isomer shift is against CaSnO₃ or SnO₂, from the density at the nucleus by a straight line that is fitted to the measured shifts of 27 sites. How well it ranks similar crystals hasn't been tested.", "Spin–orbit coupling is left out, which can move the gradients at and beside Sn. In our tests it moved some heavy elements' by next to nothing, and Bi's in Bi₂Se₃ by over half.", "The remaining notes are on the crystal's structure and ground state.", "r²SCAN puts grey tin, the reference for Sn, about 0.1 eV per atom too far below white tin, the metal (against the real difference in Mehl et al., arXiv:2010.07168). So a metal's formation energy can be about 0.1 eV too high for each Sn atom, as our fit to measured intermetallics also finds, with a wide scatter. That changes its energy above the hull only where elemental Sn is a competing phase."], "caution": "The crystal's structure or ground state is in some doubt; see the notes after the results.", "structure": {"cell": {"a": 3.229, "c": 13.643}, "sites": [["Ag", "2a", 0, 0, 0], ["Sn", "4e", 0, 0, 0.3521]], "relaxed_in": "r²SCAN", "starting_structure": "a calculated one from the Alexandria database"}, "values": {"sites": {"Sn": {"isomer_shift_mm_per_s": 2.83, "quadrupole_splitting_mm_per_s": -0.14, "Vzz_1e21_V_per_m2": 1.66, "asymmetry": 0.0, "Vzz_axis": "along c"}}}, "ground_state": {"method": "r²SCAN", "program": "dft", "energy_above_hull_meV_per_atom": 171, "magnetic_order": "none"}, "notes_on_the_results": {"notes": ["By Löwdin's projections, Sn's valence shell holds 1.70 s and 2.50 p electrons, of which the p orbital along the axis of Vzz holds 0.86 electrons, and the two across it 0.82 each on average. These counts move charge from anions to cations, so they compare only between sites with like neighbours, and to about 0.03 electron. In our tests an imbalance of under 0.2 electron followed the gradient poorly. In a few test crystals an s electron was worth about +3.6 mm/s of shift, and a p electron −0.4.", "The remaining notes are on the crystal's structure and ground state.", "The crystal's relaxation began in space group Fmmm with 3 atoms in the primitive cell, and ended within 0.03 Å of the higher symmetry of space group I4/mmm.", "Another structure of this formula, one built by analogy with a form of AuSn₂, in space group Pbca, lies 34 meV per atom below the crystal."]}, "run_times": {"this_property": ["r²SCAN single point with electric field gradients, 2 runs (3 atoms): 17 s (15,552 k-points) and 17 s (6,000 k-points) on 16 vCPUs.", "r²SCAN single point (3 atoms, 3,087 k-points): 31 s on 4 vCPUs (Intel Xeon).", "Together these used 11 vCPU-minutes."]}}